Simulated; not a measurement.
{"property": "capture of carriers at a defect's level", "host": "bixbyite In₂O₃", "formula": "In2O3", "space_group": "Ia-3", "defect": "Sn on a site of In next to a vacancy of In", "symbol": "Sn_In–v_In", "level": "(+1/0)", "lies_on": "site 1 of In's 2 kinds (6 O at a mean 2.18 Å in the crystal) and site 2 of In's 2 kinds (6 O at a mean 2.19 Å in the crystal)", "series": ["Capture at the levels of Sn_In–v_In in bixbyite In₂O₃", "Capture at the (+1/0) level of Sn_In in bixbyite In₂O₃, alone and with a neighbouring defect", "Capture at the (+1/0) level of v_In in bixbyite In₂O₃, alone and with a neighbouring defect"], "method": "Every value is calculated by DFT, and not measured, in our plane-wave PAW DFT code. Each is under its method's name: the screened hybrid HSE06; DD-r²SCAN, which is r²SCAN with a share of 1/ε∞ = 0.232 of unscreened exact exchange; the middle-range hybrid HISS; or plain r²SCAN, whose gap is too narrow. The cell has 160 sites, on r²SCAN's lattice, with one mean-value k-point and smooth cutoffs centred on 510 eV (HSE06 and HISS) and 540 eV (DD-r²SCAN and r²SCAN). Each charge's start came from a search of many sites, shapes and spins in r²SCAN and HSE06, on an earlier build. HSE06 relaxed those starts. To find two states that a downhill path joins, one charge's structure is then given the other charge and relaxed. Each method relaxed both states at those spins, and followed each along the line through the minima, with closed shells kept unpolarised. Lower electronic states were searched for at both minima's structures, and not at the other points. The points take a looser SCF tolerance than the default, which moved a test's energy by under 0.2 meV. Where the carrier leaves its orbital on the defect, the difference of the two curves is extended as a straight line. Levels have Kumagai and Oba's correction (Phys. Rev. B 89, 195205), and count from that method's own band edges. The ions beyond the cell are added, as a second vibration that a point charge displaces, to the relaxation energies, Huang–Rhys factors, light, barriers and cross-sections. Cross-sections follow Alkauskas, Yan and Van de Walle (Phys. Rev. B 90, 075202), on each method's anharmonic curves. All take HSE06's electron–phonon coupling with the bands within 26 meV of the edge, uncorrected for the cell's charge, and a point charge's Sommerfeld factor at HSE06's harmonic mean mass. That analysis is by our own code. There is no spin–orbit coupling, dispersion term, vibrational entropy or narrowing of the gap by vibrations.", "lab_check": {"result": "This kind missed most of the marks that were set before it was compared with measurements. Only its levels passed. The figures are HSE06's, mostly for Si, Ge and GaN, and no gate oxide or silicon nitride was checked.", "levels": "Passed in HSE06 and DD-r²SCAN, and missed in the other two. 55 of 57 were found, and missed by 0.13 eV on average (10% of the gap), and by up to 0.67. DD-r²SCAN's missed by 0.13, HISS's by 0.18 and r²SCAN's by 0.28. Differences within a host missed by 0.14 eV, which is 90% of their mean size, though those over 0.2 eV had the right sign in 93% of pairs. The only three in oxides (Ga₂O₃ and ZnO) were all about 0.4 eV too shallow (34 to 71% of their depth). HSE06's gaps of GaN and AlN are 8% too narrow, and the other hybrids' 5 to 16% too wide. Oxides' gaps may be further off.", "relaxation_energies": "Missed. 20 were too large by 0.17 eV on average (53% of the measured mean), as an offset and not a factor, and the other hybrids' were larger still. In GaN about 0.07 eV of that comes from how the measured ones are defined. Changes within a host were good to 28%, and those over 0.1 eV had the right sign in 96% of pairs. Ten phonon energies were 37% too low, largely as they leave out the ions beyond the cell.", "light": "Missed. All 16 energies were too low, by 0.45 eV on average (17%; DD-r²SCAN's missed by 12% and HISS's by 11%) and by up to 1.3 in ZnO, though changes over 0.2 eV within a host all had the right sign. Ten widths in GaN were within 11% on average, but their order was unreliable.", "cross_sections": "Missed badly. 30 of 44 got a value. The 16 that release under three times their relaxation energy were off by a median factor of 10, and by up to 10⁵. The other 14 were off by a median factor of about 6,000, and by up to 10¹⁰ or more, nearly all too low, as were all 7 at attractive centres.", "barriers": "Missed. The cross-sections' own had a value for only 11, which missed by 0.02 eV on average, or as much as their size. Of the 16 classical barriers on the curves, 8 were under 0.1 eV, and the rest were 0.12 to 2.3 eV. So a high barrier or a small cross-section here doesn't show that the real capture is slow."}, "known_error": "A random sample, of 69 levels of 25 defects, was repeated in HSE06 in a cell about twice as large, at one k-point. In gaps over 2 eV the levels moved by 0.3% of the gap on average, the relaxation energies by 1.5% of their mean and the barriers by 5% of theirs. In narrower gaps those were 1.3%, 7% and 27%, the last mostly in a few cases. Cross-sections typically moved under twofold, but at worst by over 10⁵ (in Ge). By the later, fuller set of those repeats, about one in nine distances between the minima, and one in seven Huang–Rhys factors, moved by 10% or more. Searching 26 crossings in all coordinates changed their barriers by about 20% of their mean, and lowered 5 by over 0.1 eV. In a small cell, VASP's HSE06 repeated 172 sums of the two relaxation energies to 0.3% of their mean in the wider gaps, and to 0.5% in the narrower. In one more it ended in another electronic state, and was 55% higher. A barrier that rests on an extended curve is rough. Searching 61 defects again, with three times the random moves, found a lower state at 7 of their 183 stable charges (4%).", "definitions": "Q is the mass-weighted distance along the straight line from the higher charge's minimum (x = 0) to the lower's (x = 1). A charge's relaxation energy is its energy at the other's structure above its own minimum. Its phonon energy is from the cell's curvature along Q about that minimum, and its Huang–Rhys factor counts the phonons in its relaxation. A barrier on the curves is the least classical energy at which the two states meet, with the carrier at its band's edge. Tunnelling or a crossing off the line can make a real activation energy far lower, and a repulsive centre's field adds to it. Marcus's is (released − λ)²/4λ, for the mean relaxation energy λ, where the two are within twofold. A capture is inverted if it releases more than the final charge's relaxation energy. Light's energies are vertical ones, between the level and that band's edge. They're given where they lie in the gap and both charges keep the carrier on the defect, and don't show that it glows. A width is at half height, for a Gaussian. It takes one vibration along the line for all those in the cell, and so is narrower than they would give wherever soft and stiff ones both take part. A cross-section is for direct capture by many phonons alone, into one final structure, and is the coefficient over √(3kT/m), with the density-of-states mass. It leaves out capture through excited or hydrogen-like states, other vibrations, Auger capture and light, so a real one can be far larger. The carrier is taken to be in its band, though many oxides trap holes by themselves. A host's atom between the sites, with an empty site beside it, has sometimes just swung aside by about 1 Å, with its bonds whole. A small v is a vacancy.", "notes_with_values_in_HSE06_unless_they_name_another_method": ["In this host HSE06 traps a hole with no defect, about 0.12 eV from its band's edge. So a defect binds one only by as much as its level is deeper than that.", "Some of these results are doubtful; see the notes after them."], "band_gap_eV": {"HSE06": 2.6, "DD-r²SCAN": 3.52, "HISS": 3.55, "r²SCAN": 1.67}, "level_above_valence_band_eV": {"HSE06": 1.9, "DD-r²SCAN": 2.35, "HISS": 2.39, "r²SCAN": 1.07}, "distance_between_the_minima_u½Å": {"HSE06": 3.46, "DD-r²SCAN": 3.42, "HISS": 3.45, "r²SCAN": 3.37}, "longest_move_of_an_atom_Å": {"HSE06": 0.13, "DD-r²SCAN": 0.13, "HISS": 0.14, "r²SCAN": 0.13}, "part_of_each_relaxation_energy_from_ions_beyond_the_cell_eV": 0.22, "states": [{"charge": 1, "net_spin_μB": 1, "structure_in_HSE06": "One Sn lies on a 6-fold site of In, with 6 O at 1.99 to 2.15 Å. A 6-fold site of In is empty, 3.32 Å from the Sn. Of the host's other atoms, these have drawn together: O–O from 2.96 to 1.30 Å. Of the host's other atoms, these have drawn apart: In–O from 2.23 to 3.17 Å and O–In from 2.23 to 3.13 Å.", "relaxation_energy_eV": {"HSE06": 1.42, "DD-r²SCAN": 1.5, "HISS": 1.6, "r²SCAN": 0.99}, "phonon_energy_meV": {"HSE06": 31, "DD-r²SCAN": 32, "HISS": 33, "r²SCAN": 29}, "Huang_Rhys_factor": {"HSE06": 42.0, "DD-r²SCAN": 43.0, "HISS": 45.0, "r²SCAN": 30.0}}, {"charge": 0, "net_spin_μB": 0, "structure_in_HSE06": "One Sn lies on a 6-fold site of In, with 6 O at 1.99 to 2.14 Å. A 6-fold site of In is empty, 3.34 Å from the Sn. Of the host's other atoms, these have drawn together: O–O from 2.96 to 1.46 Å. Of the host's other atoms, these have drawn apart: In–O from 2.23 to 3.11 Å and O–In from 2.23 to 3.05 Å.", "relaxation_energy_eV": {"HSE06": 1.46, "DD-r²SCAN": 1.54, "HISS": 1.61, "r²SCAN": 1.21}, "phonon_energy_meV": {"HSE06": 30, "DD-r²SCAN": 31, "HISS": 32, "r²SCAN": 29}, "Huang_Rhys_factor": {"HSE06": 44.0, "DD-r²SCAN": 46.0, "HISS": 47.0, "r²SCAN": 38.0}}], "electron_capture": {"reaction": "Sn_In–v_In(+1) + e⁻ → Sn_In–v_In(0)", "centre": "attractive", "energy_released_eV": {"HSE06": 0.71, "DD-r²SCAN": 1.16, "HISS": 1.16, "r²SCAN": 0.6}, "barrier_on_the_curves_eV": {"DD-r²SCAN": 0.02, "HISS": 0.03}, "Marcus's_barrier_eV": {"HSE06": 0.09, "DD-r²SCAN": 0.02, "HISS": 0.03, "r²SCAN": 0.06}, "absorbed_light_that_frees_the_carrier_eV": {"HSE06": 2.13, "DD-r²SCAN": 2.67, "HISS": 2.76, "r²SCAN": 1.59}, "doubts_on_the_cross_section": "An attractive centre often captures much faster through its hydrogen-like states.", "direct_multiphonon_cross_section_at_300_K_cm²": {"HSE06": 1.6e-18, "DD-r²SCAN": 3.4e-17, "HISS": 2.4e-17, "r²SCAN": 2.2e-18}, "its_range_among_the_hybrids_in_decades": 1.3, "in_HSE06": {"coupling_eV_per_u½Å": 0.001, "coupling_taken_at": "Sn_In–v_In(0)", "Sommerfeld_factor_at_300_K": 7.3, "coefficient_at_300_K_cm³_per_s": 4e-11, "cross_section_cm²": {"150 K": 5.2e-19, "450 K": 2.6e-18}, "its_activation_energy_near_300_K_eV": 0.04}}, "hole_capture": {"reaction": "Sn_In–v_In(0) + h⁺ → Sn_In–v_In(+1)", "centre": "neutral", "energy_released_eV": {"HSE06": 1.9, "DD-r²SCAN": 2.35, "HISS": 2.39, "r²SCAN": 1.07}, "barrier_rests_on_an_extended_curve_in": "HSE06, DD-r²SCAN and r²SCAN", "barrier_on_the_curves_eV": {"HSE06": 0.05, "r²SCAN": 0.0}, "Marcus's_barrier_eV": {"HSE06": 0.04, "DD-r²SCAN": 0.11, "HISS": 0.09, "r²SCAN": 0.0}, "emitted_light_eV": {"HSE06": 0.48, "DD-r²SCAN": 0.85, "HISS": 0.78, "r²SCAN": 0.08}, "its_width_at_0_K_eV": {"DD-r²SCAN": 0.52, "HISS": 0.55}, "direct_multiphonon_cross_section_at_300_K_cm²": {"HSE06": 1.5e-15, "DD-r²SCAN": 1e-16, "HISS": 2.3e-16, "r²SCAN": 7.2e-15}, "its_range_among_the_hybrids_in_decades": 1.2, "in_HSE06": {"coupling_eV_per_u½Å": 0.009, "coupling_taken_at": "Sn_In–v_In(+1)", "Sommerfeld_factor_at_300_K": 1.0, "coefficient_at_300_K_cm³_per_s": 7.7e-09, "cross_section_cm²": {"150 K": 1.3e-15, "450 K": 1.6e-15}, "its_activation_energy_near_300_K_eV": 0.01}}, "agreement_between_methods": {"the_level_lies": {"in the gap's upper half": "HSE06, DD-r²SCAN, HISS and r²SCAN"}, "the_lower_barrier_on_the_curves_is": {"the hole's": "HSE06 and r²SCAN", "the electron's": "DD-r²SCAN and HISS"}, "the_electron's_capture_is": {"not inverted": "HSE06, DD-r²SCAN, HISS and r²SCAN"}, "the_hole's_capture_is": {"inverted": "HSE06, DD-r²SCAN, HISS and r²SCAN"}, "range_of_λ_among_the_hybrids_as_percent_of_its_mean": 11}, "atoms_in_HSE06": {"orbital_that_takes_the_carrier": "By Löwdin's projections at x = 0.5 and one k-point, which can make like atoms differ, it has 44% on O1 (mostly p) and 42% on O2 (mostly p), and 2% on the half of the atoms that is furthest from the defect.", "bonds_and_near_distances_that_change_most_Å_from_+1_to_0": ["O1–In1 2.478 → 2.272", "In4–O1 2.516 → 2.309", "O2–In3 2.512 → 2.309", "In2–O2 2.467 → 2.266", "O9–O2 3.999 → 4.181", "O2–O1 1.299 → 1.464", "O4–O1 4.056 → 4.219", "O2–O10 3.638 → 3.767", "In4–O11 2.150 → 2.217"], "shortest_distances_between_a_vacancy's_neighbours_Å": ["O–O 1.30 → 1.46 (2.96 in the perfect crystal)", "O–O 2.96 → 2.98 (2.83 in the perfect crystal)", "O–O 3.06 → 3.09 (2.83 in the perfect crystal)", "O–O 3.12 → 3.14 (2.81 in the perfect crystal)", "O–O 3.14 → 3.17 (2.81 in the perfect crystal)", "O–O 3.29 → 3.41 (2.81 in the perfect crystal)"], "columns": "atom | place at x = 0, in Å from the defect's middle | move to x = 1, in Å | moments at x = 0 and 1, in μB | Bader charges likewise", "nearest_atoms": ["Sn1 | -1.09 0.00 1.26 | -0.02 0.01 0.00 | 0.00 0.00 | 2.56 2.56", "O1 | 2.86 0.44 -1.73 | 0.08 0.04 -0.07 | 0.47 0.00 | -0.39 -0.71", "O2 | 2.86 -0.44 -0.77 | 0.08 -0.05 0.07 | 0.46 0.00 | -0.41 -0.71", "O3 | 0.12 1.44 0.58 | -0.03 0.01 0.01 | 0.00 0.00 | -1.29 -1.29", "O4 | -0.22 -1.46 0.10 | -0.06 -0.01 0.00 | 0.00 0.00 | -1.28 -1.28", "O5 | -2.44 0.87 -0.07 | -0.02 0.01 0.00 | 0.00 0.00 | -1.32 -1.32", "O6 | -2.48 -1.30 2.19 | -0.02 0.00 0.01 | 0.00 0.00 | -1.32 -1.32", "O7 | 0.18 -0.90 2.71 | -0.01 0.01 -0.01 | 0.00 0.00 | -1.32 -1.32", "O8 | -2.04 1.36 2.62 | -0.01 0.01 0.00 | 0.00 0.00 | -1.31 -1.32", "O9 | -0.12 1.54 -2.55 | -0.07 0.01 -0.01 | 0.01 0.00 | -1.28 -1.28", "O10 | 0.17 -1.47 -2.99 | -0.04 -0.01 -0.01 | 0.00 0.00 | -1.28 -1.28", "In1 | 4.04 -0.07 -3.85 | -0.04 -0.01 0.12 | 0.00 0.00 | 1.96 1.97", "In2 | 4.04 0.07 1.33 | -0.04 0.00 -0.12 | 0.00 0.00 | 1.96 1.97", "In3 | 4.07 -2.63 -1.02 | -0.05 0.12 0.03 | 0.00 0.00 | 1.96 1.97", "In4 | 4.07 2.63 -1.50 | -0.05 -0.12 -0.03 | 0.00 0.00 | 1.96 1.97", "O11 | 5.34 4.13 -2.38 | -0.02 -0.03 0.01 | 0.00 0.00 | -1.31 -1.31"]}, "curves_in_HSE06": {"columns": "x | Q in u½Å | the cell's energy in eV above its own minimum, of Sn_In–v_In(+1) | of Sn_In–v_In(0). Brackets mark a point that the curve leaves out, as one charge's electrons are changing their state there or before it, and a dash one that wasn't obtained.", "points": ["-1.24 | -4.31 | 2.520 | –", "-0.94 | -3.26 | 1.424 | (3.540)", "-0.64 | -2.21 | 0.620 | (2.732)", "-0.33 | -1.13 | 0.154 | (1.985)", "0.00 | 0.00 | 0.000 | 1.236", "0.25 | 0.86 | 0.083 | 0.704", "0.50 | 1.73 | 0.321 | 0.315", "0.75 | 2.59 | 0.699 | 0.080", "1.00 | 3.46 | 1.194 | 0.000", "1.33 | 4.62 | (1.830) | 0.145", "1.68 | 5.80 | – | 0.609", "2.02 | 6.98 | – | 1.413", "2.36 | 8.17 | – | 2.616"]}, "host_crystal": {"primitive_cell_Å": ["5.0785 5.0785 5.0785", "5.0785 -5.0785 -5.0785", "-5.0785 5.0785 -5.0785"], "supercell_matrix": [[-1, 1, 0], [-1, -1, -2], [-1, -2, -1]], "nearest_image_Å": 14.4, "means_over_directions_in_r²SCAN": {"optical_permittivity": 4.31, "static_permittivity": 10.5, "mean_longitudinal_optical_phonon_meV": 70}, "masses_of_one_band_and_valley_in_HSE06": {"electron": {"density_of_states": 0.22, "harmonic_mean": 0.22}, "hole": {"density_of_states": 5.0, "harmonic_mean": 4.4}}}, "notes_on_the_results": {"notes_with_values_in_HSE06_unless_they_name_another_method": ["Sn_In–v_In(0) is never the lowest charge (a negative U), by at least 0.07 eV: +1 and -2 are equal at 1.82 eV from the valence band's edge.", "At the other charge's structure Sn_In–v_In(0) has a lower electronic state than the one whose values are given: by 0.09 eV in HSE06 (net spin 0 μB) and 0.07 eV in r²SCAN (net spin 0.2 μB)."]}, "run_times": ["HSE06 relaxation and search for lower electronic states in our DFT code, 3 runs (159 atoms): 22 to 37 s each on one H100.", "HSE06 in our DFT code: both charges' relaxations, the points of both curves, and the searches for lower electronic states (159 atoms): 223 s on one H100.", "HSE06 relaxation of the perfect supercell, and band edges in the primitive cell, in our DFT code (160 atoms): 18 s on one H200.", "HSE06 electron–phonon couplings with the band edges in our DFT code (159 atoms): 221 s on one H100.", "DD-r²SCAN in our DFT code: both charges' relaxations, the points of both curves, and the searches for lower electronic states (159 atoms): 266 s on one H100.", "DD-r²SCAN relaxation of the perfect supercell, and band edges in the primitive cell, in our DFT code (160 atoms): 17 s on one H100.", "HISS in our DFT code: both charges' relaxations, the points of both curves, and the searches for lower electronic states (159 atoms): 297 s on one H100.", "HISS relaxation of the perfect supercell, and band edges in the primitive cell, in our DFT code (160 atoms): 38 s on one H200.", "r²SCAN in our DFT code: both charges' relaxations, the points of both curves, and the searches for lower electronic states (159 atoms): 1,219 s on 32 vCPUs (AMD EPYC 9755).", "r²SCAN relaxation of the perfect supercell, and band edges in the primitive cell, in our DFT code (160 atoms): 28 s on 32 vCPUs (AMD EPYC)."]}